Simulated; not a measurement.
{"formula": "Ce5Cu19P12", "space_group": "P31m", "property": "magnetic ground state among collinear orders", "method": {"name": "r²SCAN", "program": "dft", "known_error": "On compounds of Ce, Yb and the actinides in our tests, it told rightly whether a magnet has a net moment or is an antiferromagnet in 29 of 41, and gave moments to 30 of 43 that have no magnetic order. Its competing phases and elements may have used any of our builds. Put on one zero, their energies agreed within 0.13 meV per atom in nine of ten, but about one magnetic run in fifty ended in another state."}, "notes": ["The moments are spins alone, and a site's is that within a sphere whose radius is about 0.4 of its atom's shortest bond.", "A label such as Ce1 counts that element's sites, in the structure's order.", "r²SCAN leaves the 4f electron of trivalent Ce at the Fermi level, which can make an insulator a metal. A partly filled 4f shell has several states in r²SCAN, and a calculation can end in one that is up to 0.1 eV per atom above the lowest.", "r²SCAN can give a metal moments that are too large, or that the real one lacks, and can choose the wrong order.", "The moment on Ce is the spin alone, without the orbital moment, which opposes the spin and is usually larger."], "caution": "Some of these results are doubtful; see the notes after them.", "values": {"magnetic_order": "ferrimagnetic", "kind_of_order_is_decided_in_this_method": false, "net_moment_μB_per_formula_unit": 1.4, "magnetisation_T": 0.03, "site_moments_μB": {"Ce1": -0.73, "Ce2": 0.87}, "spin_polarisation_at_fermi_level_percent": -7, "list_of_orders_from_another_structure_or_filling": [{"order": "spins opposed in all of the Ce1–Ce1 pairs at 3.89 Å, all of the Ce2–Ce2 pairs at 3.89 Å, half of the Ce1–Ce2 pairs at 5.70 Å and 2/3 of the Ce1–Ce1 pairs at 7.29 Å", "energy_meV_per_magnetic_atom": -19.6}, {"order": "spins opposed in all of the Ce1–Ce1 pairs at 3.89 Å, all of the Ce2–Ce2 pairs at 3.89 Å, half of the Ce1–Ce2 pairs at 5.70 Å and none of the Ce1–Ce1 pairs at 7.29 Å", "energy_meV_per_magnetic_atom": -19.5}, {"order": "spins opposed in all of the Ce2–Ce2 pairs at 3.89 Å and half of the Ce1–Ce2 pairs at 5.70 Å (0.8 μB on only 4/5 of the Ce)", "energy_meV_per_magnetic_atom": -17.5}, {"order": "the ground state's order (spins opposed in none of the Ce1–Ce1 pairs at 3.89 Å, none of the Ce2–Ce2 pairs at 3.89 Å, all of the Ce1–Ce2 pairs at 5.70 Å and none of the Ce1–Ce1 pairs at 7.29 Å)", "energy_meV_per_magnetic_atom": -2.3}, {"order": "parallel spins", "energy_meV_per_magnetic_atom": 0}]}, "structure": {"cell": {"a": 12.646, "c": 3.932}, "sites": [["Ce", "2b", "1/3", "2/3", 0], ["Ce", "3c", 0.1904, 0, 0.4903], ["Cu", "1a", 0, 0, 0.9847], ["Cu", "3c", 0.5447, 0, 0.1338], ["Cu", "3c", 0.7127, 0, 0.5007], ["Cu", "6d", 0.1196, 0.4797, 0.5173], ["Cu", "6d", 0.1716, 0.7921, 0.9848], ["P", "3c", 0.3663, 0, 0.0004], ["P", "3c", 0.8232, 0, 0.9966], ["P", "6d", 0.1731, 0.6907, 0.4876]], "relaxed_in": "r²SCAN", "starting_structure": "a calculated one from the Materials Project"}, "ground_state": {"method": "r²SCAN", "program": "dft", "energy_above_hull_meV_per_atom": 20}, "notes_on_the_results": {"notes": ["By their coarse meshes of k-points, the list's energies can be several meV off.", "The runs in the list of orders had another structure, spin state or filling of the orbitals than the ground state, so their energies don't measure the coupling of its spins.", "The polarisation is averaged over about 0.1 eV, and is negative since it favours the minority spin.", "The crystal's relaxation began in space group P-62m with 36 atoms in the primitive cell, and didn't keep that symmetry.", "The magnetic order is undecided, since the lowest states are too close to rank with confidence. One of them has a net moment of 2.7 μB per formula unit, and the values are for another. Spins are parallel out to 4.17 Å, and opposed in all of the Ce1–Ce2 pairs at 5.69 Å and in all at 5.72 Å.", "This is the lowest state found from 14 collinear starts. The list's distances and energies, per Ce, are from rougher runs with fewer k-points, on the structure to which parallel spins first relaxed. With the two compared states relaxed and with the full k-points, this state lies 1.9 meV per Ce below parallel spins. The order that is lowest in the list has no final run to set against this one, so the pattern of the opposed spins is in doubt. The list leaves out further states, from −13.3 up.", "Parallel spins gain 54 meV per Ce by a distortion that changes the crystal's symmetry, to which an opposed order led, and the comparison allows for that. Much of that gain may come from another filling of the f orbitals, and not from the atoms' moves."]}}